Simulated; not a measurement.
{"formula": "MnCr2NbO8", "space_group": "Cmmm", "property": "Bader charges", "method": {"name": "r²SCAN+U (U = 1.7 eV on Mn and 1 eV on Cr), with Bader's analysis of the density", "program": "our DFT code", "known_error": "In our tests on over 100 crystals, our DFT code's and VASP's mean charges of an element differed by 0.01 e in the median, and by about 0.3 e at most, in perchlorates, where our DFT code's match a calculation with all the electrons."}, "notes": ["Sites are numbered by element in the order of the structure's list, and are given only where an element's atoms differ by 0.05 e or more.", "A range is over the atoms of one site, which the magnetic order or its distortion makes unlike.", "A Bader charge is not an oxidation state: in a salt it's usually smaller, and in an alloy it also counts how the atoms share the space.", "Our own script averages the atoms' charges, and gives any maximum of the density on a bond between two like atoms of a non-metal or metalloid to those atoms.", "The remaining notes are on the crystal's structure and ground state.", "In our tests on oxides, the gap in r²SCAN with a U missed measured ones by 0.5 eV on average, and was about as often too wide as too narrow.", "r²SCAN+U can choose the wrong magnetic order, or give one to a crystal that really has none."], "caution": "The crystal's structure or ground state is in some doubt; see the notes after the results.", "values": {"mean_charges_e": {"Mn": 2.03, "Cr": 2.02, "Nb": 2.92, "O": -1.12}, "charges_of_unlike_sites_e": {"O1": {"from": -1.08, "to": -1.01}, "O2": -1.18, "O3": -1.14}, "mean_basin_volumes_Å3": {"Mn": 6.8, "Cr": 7.2, "Nb": 8.8, "O": 11.5}}, "structure": {"cell": {"a": 6.383, "b": 6.437, "c": 5.92}, "sites": [["Mn", "2a", 0, 0, 0], ["Cr", "4l", 0, 0.5, 0.2429], ["Nb", "2d", 0, 0, 0.5], ["O", "4g", 0.3017, 0, 0], ["O", "4h", 0.309, 0, 0.5], ["O", "8n", 0, 0.1954, 0.2427]], "relaxed_in": "r²SCAN+U (U = 1.7 eV on Mn and 1 eV on Cr)", "starting_structure": "a calculated one from the Alexandria database"}, "ground_state": {"method": "r²SCAN+U", "program": "our DFT code", "energy_above_hull_meV_per_atom": 37, "magnetic_order": "antiferromagnetic"}, "notes_on_the_results": {"notes": ["The remaining notes are on the crystal's structure and ground state.", "In its magnetic order, a distortion strains the crystal by up to 0.2% and shifts atoms by up to 0.04 Å, which is averaged out in the structure that is given."]}, "run_times": {"this_property": ["Our DFT code, r²SCAN+U single point with Bader charges (24 atoms, 384 k-points, spin-polarised): 97 s on 16 vCPUs (AMD EPYC)."]}}